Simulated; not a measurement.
{"material": "amorphous SiO₂/largely crystalline HfO₂ with an oxide layer of 75% Al and 25% Ga", "family": "dipole layers between amorphous silica and largely crystalline hafnia", "design": {"dopant": "Ga", "codopant": "Al", "share": 75}, "added_cations_1e14_per_cm2": {"Al": 5.44, "Ga": 1.81}, "method": "Learned potentials made this structure. NEP89 quenched the two films, and PET-MAD relaxed them, and then, with every mass set to 25 u, melted the middle of the stack at 5000 K, held it at 3200 K for 4.5 ps, cooled it to 1400 K in 9 ps and then to 100 K, and relaxed it. r²SCAN at 500 eV (PAW, Γ point, dipole correction) then relaxed it for up to 12 steps, towards 0.12 eV/Å. Atoms tagged 0 stayed where the potentials put them, and those tagged 2 moved as one body. The undoped stacks' and crystalline oxides' values were calculated beforehand in the DFT code, with the same PAW files. A threshold shift is the vacuum step of a blank, which is the same stack with a layer of HfO₂, less this stack's.", "check_against_measurements": "This method missed its check: for six elements, differences between mean shifts were 0.32 V off, where 0.25 was allowed and predicting no change gives 0.44. That supports a large change's direction, and not its size. The other quantities are unchecked. Measured with Al alone, in other stacks: +40 mV for each 10¹⁴/cm² (Suarez-Segovia et al., IEEE Electron Device Letters), and +0.12 V for 0.56 nm of its oxide (Zheng et al., IEEE Transactions on Electron Devices, 2022). No measured shift was compared for Ga.", "limits": "There is no silicon channel, gate metal or fixed charge, and the layer was put at the interface by hand. The potentials have no explicit long-range electrostatics. PET-MAD's energies favour large dipoles more than r²SCAN's do, so it probably exaggerates differences between layers. The slab's free faces can set its gap. The melt's height is fixed by an assumed volume for each oxide, which the added thickness mostly repeats.", "note": "This is one small glass. Its step scatters from glass to glass by 0.6 to 1.2 V, depending on the layer, so only the mean of many is a prediction. A state's shares are as the DFT code divides it among the atoms, and another division would give other shares.", "zero_of_the_shifts": "The blank only adds HfO₂ to HfO₂, which should shift nothing, yet its vacuum step lies 0.26 ± 0.05 V from that of the stack with no layer, for an unknown cause. So the zero of these shifts is unsure by about that much, and those from the blank were mostly more negative than the measured ones.", "threshold_shift_of_all_cells_V": {"mean": 0.193, "standard_error": 0.076, "cells": 128, "mean_from_the_stack_with_no_layer": 0.458}, "r2SCAN": {"vacuum_step_hafnia_less_silica_eV": -1.36, "slab_gap_eV": 4.369, "highest_filled_state_shares": {"O": 0.95, "Si": 0.0, "Hf": 0.01, "Ga": 0.0, "Al": 0.04}, "lowest_empty_state_shares": {"O": 0.42, "Si": 0.0, "Hf": 0.55, "Ga": 0.03, "Al": 0.01}, "threshold_shift_V": -1.025, "largest_force_left_eV_per_angstrom": 0.091, "dopants": {"Al": {"effective_coordination_number": 3.92, "oxygen_bond_angstrom": 1.788, "share_of_its_oxygens_on_Si": 0.33, "share_of_its_oxygens_on_Hf": 0.5}, "Ga": {"effective_coordination_number": 3.89, "oxygen_bond_angstrom": 1.835, "share_of_its_oxygens_on_Si": 0.14, "share_of_its_oxygens_on_Hf": 0.57}}, "Si_O_Si_bridges": 45, "oxygens_on_one_Si": 6, "O_O_bonds": 0}, "structure_from_the_learned_potentials": {"cell_angstrom": [10.5, 10.5, 29.0], "elements": "O Si Si Si O O O Si O O O Si Si O Si O Si Si Si O Si O O Si O O O Si Si O O O O O Si O O Si O O Si O O O O Si O O Si O O O O Si O Si O O O Si Si O O Si O O O O O O O O Hf O O Hf O O O O Hf O O Hf Hf O Hf O O O Hf O Hf O O O O O Hf O Hf O O O Hf O O Hf O O Hf Hf O O Hf O O O O Hf Hf O O O O Hf O Hf O O Hf O O O Hf O O O Hf O Hf O O Hf O Ga O O Al Al Ga O O Al O Al O O Al O O O O Al", "tags": "11100011111001000110111001011001110001011000001100101011000001110010000121212211121221122211111221212111221211112122221122111122221211222222112111111111111111111111", "positions_angstrom": [[3.43, 4.193, 12.612], [4.378, 4.726, 11.459], [6.782, 6.917, 9.279], [1.159, 3.825, 6.202], [6.919, 7.622, 6.218], [6.469, 1.469, 6.439], [10.315, 4.313, 10.255], [9.771, 4.296, 11.795], [1.07, 7.512, 14.017], [7.656, 2.633, 10.283], [4.956, 8.87, 10.801], [8.874, 3.632, 6.527], [10.361, 4.846, 8.703], [5.451, 10.196, 14.352], [3.841, 4.795, 6.006], [1.033, 4.197, 7.789], [7.846, 0.888, 7.116], [6.975, 1.151, 10.021], [4.323, 10.26, 10.294], [4.77, 3.497, 5.607], [7.162, 5.491, 11.172], [9.948, 1.216, 10.112], [3.004, 8.173, 12.328], [8.081, 8.376, 7.101], [1.217, 0.791, 8.439], [8.518, 5.292, 12.013], [1.856, 8.238, 7.619], [5.109, 8.642, 14.587], [0.426, 0.025, 9.636], [8.982, 2.022, 6.821], [10.392, 9.069, 9.071], [5.98, 4.585, 11.8], [6.629, 7.069, 10.946], [8.85, 7.294, 15.24], [2.26, 1.358, 7.336], [3.602, 4.779, 7.605], [3.718, 9.927, 8.829], [8.828, 1.77, 11.111], [2.317, 4.683, 5.413], [9.388, 2.764, 12.216], [2.017, 0.446, 12.189], [7.567, 8.204, 8.661], [1.594, 2.268, 6.187], [10.159, 4.002, 5.576], [4.715, 6.122, 5.684], [6.066, 3.047, 6.49], [4.171, 6.302, 11.176], [5.424, 0.908, 9.991], [0.318, 7.854, 8.095], [0.245, 6.421, 8.868], [1.164, 10.171, 11.038], [8.157, 9.908, 6.56], [1.616, 1.954, 12.491], [4.162, 3.597, 8.547], [0.391, 4.625, 12.937], [4.508, 7.727, 11.861], [7.372, 3.883, 5.966], [3.384, 2.216, 8.148], [7.768, 0.681, 8.702], [3.17, 9.232, 7.453], [5.41, 7.195, 6.694], [4.047, 3.918, 10.096], [7.467, 5.442, 9.559], [2.295, 8.464, 13.735], [5.585, 6.609, 8.209], [2.811, 0.039, 6.56], [3.495, 0.412, 11.516], [9.612, 7.793, 6.974], [8.996, 4.578, 7.85], [4.389, 8.449, 6.762], [5.712, 3.369, 8.062], [5.376, 7.732, 13.258], [4.259, 0.042, 23.158], [1.997, 7.062, 18.034], [5.731, 0.043, 21.773], [3.306, 0.065, 19.442], [2.966, 8.8, 23.53], [8.251, 7.041, 21.579], [7.136, 1.854, 19.923], [7.097, 8.742, 19.875], [0.574, 1.776, 18.292], [8.254, 3.542, 21.58], [10.163, 3.567, 18.017], [4.259, 3.543, 23.161], [6.843, 5.295, 22.064], [4.453, 1.726, 19.565], [0.63, 5.428, 18.133], [5.726, 7.044, 21.771], [0.16, 1.792, 23.581], [0.159, 8.794, 23.583], [6.044, 1.817, 18.206], [9.688, 5.371, 19.668], [8.661, 3.585, 19.499], [7.259, 0.035, 18.012], [1.903, 5.178, 19.817], [3.006, 0.044, 21.572], [5.407, 8.791, 23.586], [1.937, 8.853, 19.937], [9.511, 3.542, 23.161], [3.225, 1.184, 15.526], [1.592, 5.297, 22.059], [2.193, 3.411, 17.727], [9.639, 1.818, 19.785], [4.829, 7.016, 17.987], [1.596, 1.795, 22.058], [0.475, 7.046, 21.768], [0.803, 8.952, 16.187], [6.846, 1.793, 22.066], [1.906, 1.78, 19.868], [7.475, 3.446, 17.852], [5.954, 8.836, 18.099], [8.574, 7.104, 19.482], [5.731, 3.544, 21.774], [7.151, 5.306, 19.839], [1.595, 8.795, 22.056], [0.48, 0.044, 21.767], [0.157, 5.294, 23.584], [5.404, 5.294, 23.587], [9.673, 8.78, 19.822], [3.369, 3.558, 19.439], [9.509, 7.043, 23.16], [8.257, 0.037, 21.58], [4.424, 5.288, 19.742], [9.989, 7.147, 17.944], [0.8, 1.463, 16.234], [8.574, 0.029, 19.518], [3.004, 3.545, 21.577], [9.514, 0.041, 23.16], [8.217, 5.295, 23.534], [8.22, 1.795, 23.535], [0.667, 8.787, 18.308], [2.964, 5.299, 23.53], [4.458, 8.92, 19.502], [0.426, 5.704, 16.029], [6.844, 8.793, 22.064], [2.999, 7.052, 21.574], [0.478, 3.545, 21.768], [2.967, 1.796, 23.529], [4.256, 7.045, 23.159], [5.407, 1.793, 23.586], [3.36, 7.048, 19.455], [4.886, 0.128, 17.453], [8.217, 8.792, 23.537], [5.911, 5.323, 18.223], [7.35, 7.179, 17.824], [2.246, 2.649, 16.051], [2.13, 10.431, 17.818], [10.055, 0.028, 18.116], [1.769, 10.474, 15.972], [0.058, 7.427, 15.456], [5.044, 0.866, 15.626], [1.622, 3.704, 14.77], [7.782, 0.515, 11.342], [7.444, 3.63, 16.015], [8.922, 3.762, 15.151], [7.394, 6.918, 16.008], [6.044, 8.135, 15.841], [1.856, 10.091, 13.637], [10.461, 4.467, 14.851], [6.687, 5.268, 16.169], [4.886, 3.588, 17.972], [3.476, 8.518, 14.915], [6.265, 2.194, 16.022], [1.909, 3.556, 13.043]]}, "structure_after_r2SCAN": {"cell_angstrom": [10.5, 10.5, 29.0], "elements": "O Si Si Si O O O Si O O O Si Si O Si O Si Si Si O Si O O Si O O O Si Si O O O O O Si O O Si O O Si O O O O Si O O Si O O O O Si O Si O O O Si Si O O Si O O O O O O O O Hf O O Hf O O O O Hf O O Hf Hf O Hf O O O Hf O Hf O O O O O Hf O Hf O O O Hf O O Hf O O Hf Hf O O Hf O O O O Hf Hf O O O O Hf O Hf O O Hf O O O Hf O O O Hf O Hf O O Hf O Ga O O Al Al Ga O O Al O Al O O Al O O O O Al", "tags": "11100011111001000110111001011001110001011000001100101011000001110010000121212211121221122211111221212111221211112122221122111122221211222222112111111111111111111111", "positions_angstrom": [[3.539, 4.252, 12.58], [4.448, 4.784, 11.406], [6.784, 6.927, 9.26], [1.159, 3.825, 6.202], [6.919, 7.622, 6.218], [6.469, 1.469, 6.439], [10.336, 4.28, 10.232], [9.821, 4.301, 11.776], [1.382, 7.518, 13.885], [7.73, 2.683, 10.228], [5.178, 8.962, 10.689], [8.874, 3.632, 6.527], [10.361, 4.846, 8.703], [5.735, 10.253, 14.158], [3.841, 4.795, 6.006], [1.033, 4.197, 7.789], [7.846, 0.888, 7.116], [6.988, 1.228, 9.993], [4.414, 10.306, 10.232], [4.77, 3.497, 5.607], [7.226, 5.502, 11.152], [9.978, 1.165, 10.18], [3.326, 8.302, 12.251], [8.081, 8.376, 7.101], [1.217, 0.791, 8.439], [8.586, 5.327, 11.983], [1.856, 8.238, 7.619], [5.391, 8.714, 14.449], [0.462, 0.007, 9.647], [8.982, 2.022, 6.821], [10.392, 9.069, 9.071], [6.045, 4.592, 11.747], [6.618, 7.073, 10.94], [9.138, 7.381, 15.035], [2.26, 1.358, 7.336], [3.602, 4.779, 7.605], [3.718, 9.927, 8.829], [8.843, 1.791, 11.111], [2.317, 4.683, 5.413], [9.404, 2.788, 12.217], [2.131, 0.467, 12.129], [7.567, 8.204, 8.661], [1.594, 2.268, 6.187], [10.159, 4.002, 5.576], [4.715, 6.122, 5.684], [6.066, 3.047, 6.49], [4.259, 6.354, 11.102], [5.433, 1.019, 9.886], [0.318, 7.854, 8.095], [0.245, 6.421, 8.868], [1.266, 10.15, 11.016], [8.157, 9.908, 6.56], [1.7, 1.973, 12.395], [4.162, 3.597, 8.547], [0.511, 4.648, 12.827], [4.806, 7.763, 11.738], [7.372, 3.883, 5.966], [3.384, 2.216, 8.148], [7.768, 0.681, 8.702], [3.17, 9.232, 7.453], [5.41, 7.195, 6.694], [4.055, 3.937, 10.087], [7.525, 5.492, 9.545], [2.586, 8.503, 13.649], [5.585, 6.609, 8.209], [2.811, 0.039, 6.56], [3.601, 0.447, 11.462], [9.612, 7.793, 6.974], [8.996, 4.578, 7.85], [4.389, 8.449, 6.762], [5.712, 3.369, 8.062], [5.638, 7.746, 13.163], [4.679, 0.137, 22.945], [2.356, 7.151, 17.839], [6.151, 0.138, 21.56], [3.68, 0.15, 19.208], [3.386, 8.894, 23.318], [8.672, 7.136, 21.366], [7.532, 1.953, 19.705], [7.494, 8.83, 19.657], [0.939, 1.865, 18.093], [8.675, 3.637, 21.367], [10.522, 3.662, 17.808], [4.679, 3.637, 22.948], [7.263, 5.39, 21.852], [4.839, 1.804, 19.365], [0.992, 5.523, 17.951], [6.146, 7.138, 21.558], [0.58, 1.887, 23.368], [0.58, 8.888, 23.371], [6.402, 1.901, 18.01], [10.07, 5.474, 19.463], [9.035, 3.68, 19.28], [7.616, 0.127, 17.807], [2.288, 5.258, 19.611], [3.426, 0.138, 21.36], [5.827, 8.886, 23.374], [2.334, 8.959, 19.723], [9.931, 3.637, 22.949], [3.546, 1.277, 15.291], [2.013, 5.392, 21.846], [2.556, 3.491, 17.523], [10.024, 1.916, 19.579], [5.186, 7.104, 17.792], [2.016, 1.889, 21.845], [0.895, 7.14, 21.556], [1.104, 9.032, 15.996], [7.266, 1.887, 21.854], [2.296, 1.864, 19.653], [7.809, 3.553, 17.649], [6.32, 8.927, 17.894], [8.951, 7.205, 19.263], [6.151, 3.638, 21.561], [7.541, 5.398, 19.639], [2.015, 8.89, 21.844], [0.9, 0.139, 21.555], [0.578, 5.389, 23.371], [5.824, 5.389, 23.374], [10.064, 8.872, 19.624], [3.746, 3.642, 19.231], [9.929, 7.138, 22.948], [8.677, 0.131, 21.368], [4.802, 5.382, 19.549], [10.346, 7.257, 17.723], [1.128, 1.54, 16.037], [8.95, 0.123, 19.302], [3.424, 3.64, 21.364], [9.934, 0.135, 22.947], [8.638, 5.39, 23.322], [8.64, 1.89, 23.323], [1.037, 8.885, 18.109], [3.384, 5.394, 23.317], [4.849, 9.019, 19.298], [0.71, 5.79, 15.871], [7.265, 8.888, 21.851], [3.42, 7.147, 21.362], [0.899, 3.64, 21.556], [3.388, 1.89, 23.317], [4.676, 7.14, 22.946], [5.828, 1.887, 23.374], [3.738, 7.146, 19.242], [5.228, 0.212, 17.246], [8.638, 8.887, 23.324], [6.265, 5.411, 18.047], [7.703, 7.246, 17.613], [2.575, 2.723, 15.853], [2.487, 10.513, 17.584], [10.417, 0.121, 17.916], [2.068, 10.552, 15.719], [0.338, 7.506, 15.312], [5.354, 0.947, 15.427], [1.824, 3.769, 14.636], [7.734, 0.595, 11.342], [7.696, 3.722, 15.83], [9.168, 3.859, 14.98], [7.686, 6.992, 15.804], [6.358, 8.235, 15.684], [2.066, 10.131, 13.602], [10.704, 4.548, 14.745], [6.952, 5.36, 15.962], [5.24, 3.679, 17.783], [3.767, 8.604, 14.825], [6.565, 2.279, 15.83], [2.019, 3.577, 12.917]]}, "run_times": ["melt and quench of 2 cells with the learned potential PET-MAD, 64 runs (164 atoms): 2,020 to 6,448 s each on 4 vCPUs (AMD EPYC, Intel Xeon).", "r²SCAN relaxation, 128 runs (164 atoms): 102 to 666 s each on 16 vCPUs (AMD EPYC, Intel Xeon).", "HSE06 single point, 4 runs (164 atoms): 408 to 1,128 s each on 16 vCPUs (AMD EPYC, Intel Xeon)."]}